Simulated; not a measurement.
{"what": "Modifying a surface, as before an etch: added F, on bare Ir(100)", "coverage": "4 F atoms in the cell, which is 3.4 per nm², or 1/4 for each (1×1) cell of the unreconstructed face", "series": "The coverage changes, through 1, 4, 8, 12, 16, 24 and 32 in the cell.", "method": "Plane-wave PAW DFT in our DFT code, with a smooth cutoff centred on 570 eV, a Γ-centred 3×3 mesh, a dipole correction, and Gaussian smearing of 0.2 eV, extrapolated to zero. Slabs and gases were relaxed in r²SCAN+rVV10. RPBE and rev-vdW-DF2 are single points on the r²SCAN+rVV10 structures and lattice, and of those only rev-vdW-DF2 has dispersion. The cell keeps the untreated lattice, so a modified layer can be strained. Energies have no zero-point, thermal or spin–orbit terms, and none is a barrier. Each slab's energy had a search for lower electronic states, spin-polarised ones included. Each gas is the lowest of a few shapes, in each functional's own lowest spin, which needn't be the measured ground state.", "starting_surface": "Ir₈₀, over 117.6 Å². The slab was cut from the bulk crystal, with 5 atomic layers. The lowest 2 are held at the bulk's places. It lacks any reconstruction that needs a larger cell or another number of atoms, which the real clean face can have.", "search": "Basin hopping with short anneals, on the learned potentials PET-MAD-XS and PET-MAD-S (1.6), which have no spin, tried 8,803 structures, with the added atoms on the surface, in its bonds and beneath it. From the lowest, 200 more were tried on another learned potential. The lowest structures with other added elements were also tried here, first on a learned potential. The surface's own atoms could move, but none was added or lost. A structure didn't count if a molecule had come off, if two like added atoms had bonded, if one lay among the held atoms, or if it stood over 6 Å above the starting top. DFT calculated 20 of them and relaxed 3, with PET-MAD-S choosing the optimiser's steps. DFT ranked them without spin, apart from the few that had a search for lower states. The lowest in this cell needn't be the real surface's form, nor one that it can reach.", "known_errors": "This kind's check against measurements passed for structures, and missed for energies and levels. In r²SCAN+rVV10, 25 bond lengths of adatoms on metals, Si and Ge were off by a mean 1.3% (0.03 Å), and the commonest site was right in all 30 layers, though for I on Ni(100) the lowest structure was a rebuilt one, and not the measured overlayer. It overbound H, O, Cl and I on metals by a mean 12% of the bond to the free atom (0.41 eV in 14 cases, against a mark of 8%), and by 28% in the four with a halogen. On those 14, rev-vdW-DF2 erred by 12% and RPBE by 5%. They take the lowest calculated coverage, which can be below the measured one. In r²SCAN+rVV10, eight changes of a work function, ionisation energy or electron affinity were off by a mean 38% (0.51 eV, against a mark of 25%), and 11 of 12 measured signs were right. The largest error was 87% (2.6 eV), for O on diamond, where the search found a rebuilt layer that the real surface needn't have. Against nine measured enthalpies of reactions among main-group gases, the bare electronic energies were off by a mean 2% (0.16 eV) in r²SCAN+rVV10, 8% in RPBE, 5% in rev-vdW-DF2 and 2% in HSE06. Against four of tungsten's fluorides, which also lack spin–orbit coupling, r²SCAN+rVV10 overbound by a mean 7% (0.9 eV). Removal energies haven't been checked against measurements, and aren't etch rates. They can jump by several eV between coverages, with how well the hole heals. Of about 1,600 whose remaining atoms another calculation also reached, a fifth were over 10% lower with the rest in its lowest known form. RPBE's removal energies can be far below the others'. In one test each on Si, TiN and HfO₂, relaxing the slabs in RPBE at its own volume raised them by 1, 5 and 19% (up to 0.65 eV), which closed under a fifth of that difference. A second search, twice as hard and from another seed, ended over 0.05 eV a cell above or below the first in 3 of 78 plain overlayers, and in 33 of 76 rebuilt layers. Those 33 differed by a median 3% of the mean reaction energy (0.04 eV), and four by over 10%. On the same structures and one k-point, VASP differed from our DFT code by a mean 0.7% in both 173 reaction energies (0.01 eV) and 100 removal energies (0.03 eV).", "lowest_structure_in_r²SCAN+rVV10": "The added atoms lie on the surface, and break none of its back bonds.", "reaction_energies_eV (negative is downhill)": [{"reaction": "1/2 F₂(g) → F(surface)", "mean_from_the_starting_surface": {"r²SCAN+rVV10": -3.07, "RPBE": -2.38, "rev-vdW-DF2": -2.76}, "methods_on_its_sign": "they agree", "mean_from_1_to_4_in_the_cell": {"r²SCAN+rVV10": -3.1, "RPBE": -2.39, "rev-vdW-DF2": -2.78}}, {"reaction": "F(g) → F(surface)", "mean_from_the_starting_surface": {"r²SCAN+rVV10": -3.93, "RPBE": -3.36, "rev-vdW-DF2": -3.93}, "methods_on_its_sign": "they agree"}, {"reaction": "HF(g) → F(surface) + 1/2 H₂(g)", "mean_from_the_starting_surface": {"r²SCAN+rVV10": -0.26, "RPBE": 0.32, "rev-vdW-DF2": -0.04}, "methods_on_its_sign": "they disagree, though the two with dispersion agree"}], "taking_off_an_atom": {"about": "The energy to take one atom of the surface into the gas, alone or with ligands from within 5 Å. PET-MAD-S ranked up to 12 unlike atoms that have enough within that reach, mostly with only their own and the nearest others, and DFT relaxed what the easiest of those left behind. That had no further search, so each value is an upper bound on its reaction's energy in this cell. A lone atom was taken from a modified site. Bonds and moves are net changes, since a like atom can drop into the hole. Only these products were tried.", "from_this_surface": [{"leaves_as": "Ir(g)", "its_unpaired_electrons_in_r²SCAN+rVV10": 3, "energy_eV": {"r²SCAN+rVV10": 8.21, "RPBE": 6.71, "rev-vdW-DF2": 8.19}, "methods_on_the_sign": "they agree", "bonds_cut": {"Ir–Ir": 7, "Ir–F": 1}, "atoms_tried": 1, "largest_move_of_the_rest_Å": 0.29}], "from_the_starting_surface": [{"leaves_as": "Ir(g)", "its_unpaired_electrons_in_r²SCAN+rVV10": 3, "energy_eV": {"r²SCAN+rVV10": 8.32, "RPBE": 7.08, "rev-vdW-DF2": 8.44}, "methods_on_the_sign": "they agree", "bonds_cut": {"Ir–Ir": 8}, "atoms_tried": 1, "largest_move_of_the_rest_Å": 0.06}]}, "the_modified_layer": {"about": "All in r²SCAN+rVV10, as means over each group. For the surface's own atoms, two numbers are the values before and after the modification. Bonds are judged by distance. A back bond joins two of the starting surface's atoms, other than H and terminal groups, and counts as broken once it's 25% longer or another atom has gone into it. ICOHP (more negative for a stronger covalent bond, and not a bond energy) and the bond order ICOBI come from our DFT code's own, still provisional projection, and compare only between bonds of the same elements. Bader's charges are left out where their basins are in doubt. Löwdin's depend on the projection, and show only trends.", "added_atoms": [{"atoms": "4 F, bonded to 2 Ir", "height_over_those_Å": 1.48, "Bader_charge_e": -0.59, "Löwdin_charge_e": -0.48, "F–Ir": {"length_Å": 2.089, "ICOHP_eV": -2.28, "ICOBI": 0.25}}], "lowest_and_highest_added_atom_over_the_starting_top_Å": [1.52, 1.52], "mean_distance_to_the_nearest_like_added_atom_Å": {"F": 2.71}, "the_surface's_atoms": [{"atoms": "8 Ir, bonded to 1 F of the added atoms", "rise_Å": 0.05, "Bader_charge_e": [-0.06, 0.22], "change_of_Löwdin_charge_e": 0.22, "back_bonds_an_atom": {"before": 8.0, "kept": 8.0}, "kept_back_bonds": {"to": "Ir", "length_Å": [2.673, 2.703], "ICOHP_eV": [-1.62, -1.5], "ICOBI": [0.297, 0.279]}}], "broken_back_bonds_in_the_cell": 0}, "levels_eV": {"work_function_before_and_after": {"r²SCAN+rVV10": [5.73, 6.06], "RPBE": [5.4, 5.69], "rev-vdW-DF2": [5.8, 6.09]}, "its_change": {"r²SCAN+rVV10": 0.33, "RPBE": 0.29, "rev-vdW-DF2": 0.29}}, "other_structures": {"others_that_r²SCAN+rVV10_relaxed_to_within_0.01_to_0.2_eV_a_cell": 0, "some_with_other_sites_or_bonds (which needn't be the next lowest)": [{"r²SCAN+rVV10_energy_above_this_one_eV_a_cell": 0.21, "added_atoms": "4 F bonded to 2 Ir. Broken bonds of the surface's own: 8. New ones: 4."}]}, "structure": {"about": "Relaxed in r²SCAN+rVV10, in Cartesian Å, and without its 32 deepest atoms.", "cell": [[10.844, 0.0, 0.0], [0.0, 10.844, 0.0], [0.0, 0.0, 27.0]], "added": ["F 5.42 6.78 11.11", "F 5.42 4.07 11.11", "F 5.42 1.36 11.11", "F 5.42 9.49 11.11"], "others": ["Ir 6.90 9.49 9.63", "Ir 3.95 9.49 9.63", "Ir 6.90 6.78 9.63", "Ir 6.90 1.36 9.63", "Ir 3.95 1.36 9.63", "Ir 3.95 4.07 9.63", "Ir 3.95 6.78 9.63", "Ir 6.90 4.07 9.63", "Ir 9.53 6.78 9.57", "Ir 9.53 9.49 9.57", "Ir 9.53 1.36 9.57", "Ir 9.53 4.07 9.57", "Ir 1.31 6.78 9.57", "Ir 1.31 9.49 9.57", "Ir 1.31 1.36 9.57", "Ir 1.31 4.07 9.57", "Ir 5.42 8.13 7.81", "Ir 5.42 0.00 7.81", "Ir 5.42 5.42 7.80", "Ir 5.42 2.71 7.80", "Ir 8.12 5.42 7.78", "Ir 8.12 2.71 7.78", "Ir 8.12 8.13 7.78", "Ir 8.12 10.84 7.78", "Ir 2.72 2.71 7.78", "Ir 2.72 5.42 7.78", "Ir 2.72 10.84 7.78", "Ir 2.72 8.13 7.78", "Ir 10.84 10.84 7.74", "Ir 10.84 8.13 7.74", "Ir 10.84 2.71 7.74", "Ir 10.84 5.42 7.74", "Ir 4.07 4.07 5.85", "Ir 4.07 6.78 5.85", "Ir 4.07 9.49 5.85", "Ir 4.07 1.36 5.85", "Ir 6.77 4.07 5.85", "Ir 6.77 6.78 5.85", "Ir 6.78 9.49 5.85", "Ir 6.77 1.36 5.85", "Ir 9.49 9.49 5.82", "Ir 9.49 1.36 5.82", "Ir 9.49 4.07 5.82", "Ir 9.49 6.78 5.82", "Ir 1.35 9.49 5.82", "Ir 1.35 1.36 5.82", "Ir 1.35 4.07 5.82", "Ir 1.35 6.78 5.82"]}, "second_code": {"method": "r²SCAN+rVV10 single points on the same structures, in our DFT code and in VASP (600 eV), in eV. Both use one k-point, so they compare the codes and aren't converged values.", "1/2 F₂(g) → F(surface)": {"our DFT code": -3.06, "VASP": -3.06}}, "run_times": ["r²SCAN+rVV10 relaxation of the starting surface in our DFT code, with other functionals' single points (80 atoms): 6,289 s on 16 vCPUs (Intel Xeon).", "r²SCAN+rVV10 relaxations of a gas in our DFT code, with other functionals' single points, 5 runs (1 to 2 atoms): 29 to 1,851 s each on 8 vCPUs (AMD EPYC).", "relaxations with the treatment undone, on the learned potential PET-MAD-S (1.6): 57 s on 32 vCPUs (Intel Xeon).", "r²SCAN+rVV10 relaxations of the surfaces that products leave behind, in our DFT code, with other functionals' single points, 2 runs (79 to 83 atoms): 1,375 to 2,426 s each on 32 vCPUs (Intel Xeon).", "basin hopping on the learned potentials PET-MAD-XS and PET-MAD-S (1.6), 2 runs (84 atoms): 871 to 890 s each on 16 vCPUs (AMD EPYC, Intel Xeon).", "relaxations with a learned potential, and not DFT, 2 runs (84 atoms): 1 to 17 s each on one shared H100.", "r²SCAN+rVV10 relaxations of a coverage's candidates in our DFT code, with other functionals' single points (84 atoms): 3,782 s on 32 vCPUs (Intel Xeon).", "single point with r²SCAN+rVV10 in our DFT code, 2 runs (80 to 84 atoms): 405 to 467 s each on 16 vCPUs (AMD EPYC)."]}